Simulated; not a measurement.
{"formula": "Rb2TmBiS4", "space_group": "P2/m", "property": "Bader charges", "method": {"name": "r²SCAN+rVV10, with Bader's analysis of the density", "program": "our DFT code", "known_error": "In our tests on ten compounds of lanthanides with 4f in the core, our DFT code's charge on the lanthanide was 0.03 to 0.08 e higher than VASP's, and no other element's differed by more."}, "notes": ["Sites are numbered by element in the order of the structure's list, and are given only where an element's atoms differ by 0.05 e or more.", "A Bader charge is not an oxidation state: in a salt it's usually smaller, and in an alloy it also counts how the atoms share the space.", "Our own script averages the atoms' charges, and gives any maximum of the density on a bond between two like atoms of a non-metal or metalloid to those atoms.", "The values leave out spin–orbit coupling.", "The remaining notes are on the crystal's structure and ground state.", "Tm is calculated as trivalent, with its 4f electrons held in the core, so their moment and levels are left out. Its PAW file is pslibrary's, regenerated with an added f projector that was set by agreement with VASP.", "Tm's empty 4f level may really lie below the conduction band, and narrow the gap.", "Without spin–orbit coupling, the gap in r²SCAN+rVV10 of a compound of Pb, Bi or Po can be far wider than the real one, as it is in PbTe and Bi₂Te₃.", "With spin–orbit coupling a gap in r²SCAN+rVV10 is usually too narrow, so it needn't be nearer the real one than the gap without.", "The ground state's values with spin–orbit coupling are our DFT code's without it, plus the changes that VASP finds in r²SCAN, since our DFT code can't add it with our PAW files that hold 4f electrons in the core."], "caution": "The crystal's structure or ground state is in some doubt; see the notes after the results.", "structure": {"cell": {"a": 7.075, "b": 4.047, "c": 7.946, "beta": 106.9}, "sites": [["Rb", "1a", 0, 0, 0], ["Rb", "1e", 0.5, 0.5, 0], ["Tm", "1f", 0, 0.5, 0.5], ["Bi", "1g", 0.5, 0, 0.5], ["S", "2m", 0.221, 0, 0.6933], ["S", "2n", 0.2558, 0.5, 0.3011]], "relaxed_in": "r²SCAN+rVV10", "starting_structure": "a calculated one from the Alexandria database"}, "values": {"mean_charges_e": {"Rb": 0.8, "Tm": 1.99, "Bi": 1.39, "S": -1.24}, "charges_of_unlike_sites_e": {"S1": -1.29, "S2": -1.19}, "mean_basin_volumes_Å3": {"Rb": 27.2, "Tm": 14.8, "Bi": 21.9, "S": 31.7}}, "ground_state": {"method": "r²SCAN+rVV10", "program": "our DFT code", "energy_above_hull_meV_per_atom": 0, "magnetic_order_without_4f_moments": "none"}, "notes_on_the_results": {"notes": ["The remaining notes are on the crystal's structure and ground state.", "The ground state's band edges weren't searched for again with spin–orbit coupling, so its gap with that may be too wide."]}, "run_times": {"this_property": ["Our DFT code, r²SCAN+rVV10 single point with Bader charges (8 atoms, 168 k-points): 37 s on 4 vCPUs (Intel Xeon)."]}}